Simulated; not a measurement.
{"formula": "Y2MgRh3Ge4", "space_group": "P-4m2", "property": "plasma frequency and Fermi velocity", "method": {"name": "r²SCAN", "program": "The DFT code and BoltzTraP2 26.3.1", "known_error": "In our tests on 28 metals, its plasma frequencies missed the measured ones by 13% in the median and were mostly too high, most of all in the magnets Fe and FeSn, at 1.7 and 2.6 times the measured."}, "notes": ["BoltzTraP2 interpolated the bands from 276 irreducible k-points. The sums over the Fermi surface are at 300 K, without spin–orbit coupling. The plasma frequency is Drude's, unscreened. All electrons are taken to have one mean free path λ, which isn't calculated. Correlations that make electrons heavier are left out."], "structure": {"cell": {"a": 4.166, "c": 10.492}, "sites": [["Y", "2g", 0, 0.5, 0.2618], ["Mg", "1a", 0, 0, 0], ["Rh", "1b", 0.5, 0.5, 0], ["Rh", "2g", 0, 0.5, 0.6218], ["Ge", "1c", 0.5, 0.5, 0.5], ["Ge", "1d", 0, 0, 0.5], ["Ge", "2g", 0, 0.5, 0.8513]], "relaxed_in": "r²SCAN", "starting_structure": "a calculated one from the Alexandria database"}, "values": {"plasma_frequency_eV": 4.28, "rms_fermi_velocity_1e5_m_per_s": 5.02, "resistivity_times_mean_free_path_1e-16_ohm_m2": 14.4, "lowest_plasma_frequency_eV": 2.53, "highest_plasma_frequency_eV": 4.93, "resistivity_times_mean_free_path_along_best_axis_1e-16_ohm_m2": 11.1, "resistivity_times_mean_free_path_along_worst_axis_1e-16_ohm_m2": 36.1}, "ground_state": {"method": "r²SCAN", "program": "dft", "energy_above_hull_meV_per_atom": 77, "magnetic_order": "none"}, "notes_on_the_results": {"notes": ["The plasma frequency is 4.93 eV in the ab plane and 2.53 along c, with a root mean square of 4.28. On their own k-mesh, these sums have 0.51 states per eV and atom at the Fermi level.", "The resistivity times λ is 11.1 × 10⁻¹⁶ Ω m² in the ab plane and 36.1 along c, with a harmonic mean of 14.4."]}, "run_times": {"this_property": ["r²SCAN single point with band energies (10 atoms, 256 k-points, bands at 50 k-points): 18 s on 4 vCPUs (AMD EPYC).", "r²SCAN single point with band energies, 4 runs (10 atoms, 256 k-points): from 11 s (bands at 126 k-points) to 27 s (bands at 276 k-points) on 16 vCPUs (AMD EPYC), summing to 87 s.", "BoltzTraP2, band interpolation and Boltzmann transport, 3 runs (10 atoms, 7 bands): from 3 s (50 irreducible k-points) to 5 s (276 irreducible k-points) on 4 vCPUs (Intel Xeon), summing to 12 s.", "Together these used 25 vCPU-minutes."]}}